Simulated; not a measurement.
{"formula": "Co3Ni2Pd", "space_group": "C2/m", "property": "relaxed structure and formation energy", "method": {"name": "r²SCAN", "program": "dft", "known_error": "On magnetic metals in our tests, it missed measured formation enthalpies by 0.08 eV per atom and volumes by 2% on average. Its competing phases and elements may have used any of our builds. Put on one zero, their energies agreed within 0.13 meV per atom in nine of ten, but about one magnetic run in fifty ended in another state."}, "notes": ["A learned potential took the relaxation's first steps, and DFT finished it. No distortion of lower symmetry was looked for, except any that an order of spins or orbitals brings, so the crystal may be unstable against one.", "The hull is built from a list of measured and predicted phases of these elements, in the same method. Most of those were relaxed by a learned potential and then loosely by DFT, which in a few left the potential's cell as it was.", "In our tests the cohesive energies of 22 transition metals missed by 0.4 eV per atom on average, and a compound carries its elements' errors in proportion.", "The states at the Fermi level are averaged over about 0.1 eV.", "A label such as Co1 counts that element's sites, in the structure's order.", "The formation energy is relative to ferromagnetic fcc Co (lower in r²SCAN than its usual form), ferromagnetic fcc Ni and fcc Pd (ferromagnetic in r²SCAN, unlike the real metal; the moments lower that metal by about 10 meV per Pd atom).", "Our list of phases has no other structure of this formula, so none was compared.", "r²SCAN puts the magnetic metals Cr, Fe and Co too low in energy beside many of their compounds, so one that has been made can seem unstable, most of all where that element is among its competing phases. In our tests, the formation energies of CoSb, Co₂P, Zr₂Co, HfCo₂, FeGe, FeSi and Cr₃Si lay about 0.1 to 0.2 eV per atom above measured ones, but those of Pt's alloys with Cr or Fe (CrPt₃, FePt, FePt₃ and Fe₃Pt) lay about as far below.", "r²SCAN can give a metal moments that are too large, or that the real one lacks, and can choose the wrong order."], "structure": {"cell": {"a": 7.97, "b": 3.627, "c": 10.061, "beta": 108.96}, "sites": [["Co", "4i", 0.1618, 0, 0.044], ["Co", "4i", 0.1644, 0, 0.5378], ["Co", "4i", 0.1796, 0, 0.304], ["Ni", "4i", 0.4913, 0, 0.6176], ["Ni", "4i", 0.4958, 0, 0.878], ["Pd", "4i", 0.1581, 0, 0.7898]], "relaxed_in": "r²SCAN", "before_relaxation": {"source": "a calculated one from the Alexandria database", "space_group": "C2/m", "cell": {"a": 8.065, "b": 3.615, "c": 10.213, "beta": 108.9}, "sites": [["Co", "4i", 0.161, 0, 0.0421], ["Co", "4i", 0.1661, 0, 0.5373], ["Co", "4i", 0.1747, 0, 0.3023], ["Ni", "4i", 0.4919, 0, 0.6183], ["Ni", "4i", 0.4993, 0, 0.8794], ["Pd", "4i", 0.1635, 0, 0.79]]}}, "values": {"formation_energy_eV_per_atom": 0.039, "energy_above_hull_meV_per_atom": 63, "cohesive_energy_eV_per_atom": 4.56, "band_gap_eV": 0.0, "states_at_fermi_level_per_eV_per_atom": 0.84, "unenhanced_sommerfeld_coefficient_mJ_per_K2_per_mol_of_atoms": 1.97, "density_g_per_cm3": 9.67, "volume_Å3_per_atom": 11.46, "magnetic_order": "ferromagnetic", "kind_of_order_is_decided_in_this_method": true, "net_moment_μB_per_formula_unit": 7.41, "dimensions_of_bonding": 3, "is_polar": false, "nearest_neighbours_Å": {"Co–Co": 2.39, "Ni–Ni": 2.41, "Ni–Pd": 2.55}, "neighbours": {"Co1": "4 Co (1 at 2.44, 1 at 2.57 and 2 at 2.62 Å), 5 Ni (2 at 2.47, 2 at 2.53 and 1 at 2.58 Å) and 3 Pd (1 at 2.55 and 2 at 2.57 Å) [cuboctahedron]", "Co2": "6 Co at 2.39 to 2.53 Å, 5 Ni (2 at 2.45, 1 at 2.47 and 2 at 2.56 Å) and 1 Pd at 2.55 Å [cuboctahedron]", "Co3": "4 Co (1 at 2.39, 2 at 2.47 and 1 at 2.57 Å), 5 Ni (1 at 2.48, 2 at 2.54 and 2 at 2.63 Å) and 3 Pd (1 at 2.55 and 2 at 2.58 Å) [cuboctahedron]", "Ni1": "2 Ni at 2.41 and 2.61 Å, 8 Co at 2.45 to 2.56 Å and 2 Pd at 2.56 Å [cuboctahedron]", "Ni2": "2 Ni at 2.43 and 2.61 Å, 7 Co at 2.47 to 2.63 Å and 3 Pd at 2.55 Å [cuboctahedron]", "Pd": "5 Ni (3 at 2.55 and 2 at 2.56 Å) and 7 Co (3 at 2.55, 2 at 2.57 and 2 at 2.58 Å) [cuboctahedron]"}, "shortest_distances_of_other_pairs_Å": {"Pd–Pd": 3.63}, "lowest_mixture_of_other_formulas": [{"formula": "CoNi", "space_group": "Pmma", "share_of_atoms": 0.472, "formation_energy_eV_per_atom": -0.024, "structure_is_from": "our own calculations"}, {"formula": "Co3Ni", "space_group": "P6_3/mmc", "share_of_atoms": 0.278, "formation_energy_eV_per_atom": -0.021, "structure_is_from": "the Materials Project"}, {"formula": "Co2NiPd6", "space_group": "Fmmm", "share_of_atoms": 0.25, "formation_energy_eV_per_atom": -0.027, "structure_is_by_analogy": true}], "energy_above_that_mixture_meV_per_atom": 63}, "run_times": {"relaxation_and_ground_state": ["The learned potential PET-OMat, first guess at the structure, which DFT may not use (12 atoms): 16 s on 4 vCPUs (Intel Xeon).", "r²SCAN single point, 2 runs (12 atoms): 16 s (240 k-points, light settings) and 51 s (100 k-points, spin-polarised) on 4 vCPUs.", "r²SCAN single point, 48 runs (spin-polarised): from 7 s (12 atoms, 240 k-points, light settings) to 69 s (24 atoms, 392 k-points) on 16 vCPUs, summing to 19 min.", "r²SCAN relaxation, 3 runs (spin-polarised): from 32 s (12 atoms, 288 k-points, 5 steps) to 64 s (12 atoms, 288 k-points, 8 steps) on 16 vCPUs (AMD EPYC), summing to 2.4 min.", "r²SCAN single point, 2 runs (12 atoms, 240 k-points, spin-polarised, light settings): 1.9 to 4.2 min each on 16 vCPUs (AMD EPYC).", "r²SCAN single point with band energies, 2 runs (12 atoms, 735 k-points, bands at 223 k-points, spin-polarised): 47 to 50 s each on 16 vCPUs (AMD EPYC).", "Together these used 7.9 vCPU-hours."]}}